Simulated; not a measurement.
{"property": "capture of carriers at a defect's level", "host": "monoclinic HfO₂", "formula": "HfO2", "space_group": "P2_1/c", "defect": "N on a site of O next to Y on a site of Hf", "symbol": "N_O–Y_Hf", "level": "(+1/0)", "lies_on": "site 2 of O's 2 kinds (3 Hf at a mean 2.08 Å in the crystal)", "method": "Every value is calculated by DFT, and not measured, in our plane-wave PAW DFT code. Each is under its method's name: the screened hybrid HSE06; DD-r²SCAN, which is r²SCAN with a share of 1/ε∞ = 0.22 of unscreened exact exchange; the middle-range hybrid HISS; or plain r²SCAN, whose gap is too narrow. The cell has 144 sites, on r²SCAN's lattice, with one mean-value k-point and smooth cutoffs centred on 510 eV (HSE06 and HISS) and 540 eV (DD-r²SCAN and r²SCAN). Each charge's start came from a search of many sites, shapes and spins in r²SCAN and HSE06, on an earlier build. HSE06 relaxed those starts. To find two states that a downhill path joins, one charge's structure is then given the other charge and relaxed. Each method relaxed both states at those spins, and followed each along the line through the minima, with closed shells kept unpolarised. Lower electronic states were searched for at both minima's structures, and not at the other points. The points take a looser SCF tolerance than the default, which moved a test's energy by under 0.2 meV. Where the carrier leaves its orbital on the defect, the difference of the two curves is extended as a straight line. Levels have Kumagai and Oba's correction (Phys. Rev. B 89, 195205), and count from that method's own band edges. The ions beyond the cell are added, as a second vibration that a point charge displaces, to the relaxation energies, Huang–Rhys factors, light, barriers and cross-sections. Cross-sections follow Alkauskas, Yan and Van de Walle (Phys. Rev. B 90, 075202), on each method's anharmonic curves. All take HSE06's electron–phonon coupling with the bands within 26 meV of the edge, uncorrected for the cell's charge, and a point charge's Sommerfeld factor at HSE06's harmonic mean mass. That analysis is by our own code. There is no spin–orbit coupling, dispersion term, vibrational entropy or narrowing of the gap by vibrations.", "lab_check": {"result": "This kind missed most of the marks that were set before it was compared with measurements. Only its levels passed. The figures are HSE06's, mostly for Si, Ge and GaN, and no gate oxide or silicon nitride was checked.", "levels": "Passed in HSE06 and DD-r²SCAN, and missed in the other two. 55 of 57 were found, and missed by 0.13 eV on average (10% of the gap), and by up to 0.67. DD-r²SCAN's missed by 0.13, HISS's by 0.18 and r²SCAN's by 0.28. Differences within a host missed by 0.14 eV, which is 90% of their mean size, though those over 0.2 eV had the right sign in 93% of pairs. The only three in oxides (Ga₂O₃ and ZnO) were all about 0.4 eV too shallow (34 to 71% of their depth). HSE06's gaps of GaN and AlN are 8% too narrow, and the other hybrids' 5 to 16% too wide. Oxides' gaps may be further off.", "relaxation_energies": "Missed. 20 were too large by 0.17 eV on average (53% of the measured mean), as an offset and not a factor, and the other hybrids' were larger still. In GaN about 0.07 eV of that comes from how the measured ones are defined. Changes within a host were good to 28%, and those over 0.1 eV had the right sign in 96% of pairs. Ten phonon energies were 37% too low, largely as they leave out the ions beyond the cell.", "light": "Missed. All 16 energies were too low, by 0.45 eV on average (17%; DD-r²SCAN's missed by 12% and HISS's by 11%) and by up to 1.3 in ZnO, though changes over 0.2 eV within a host all had the right sign. Ten widths in GaN were within 11% on average, but their order was unreliable.", "cross_sections": "Missed badly. 30 of 44 got a value. The 16 that release under three times their relaxation energy were off by a median factor of 10, and by up to 10⁵. The other 14 were off by a median factor of about 6,000, and by up to 10¹⁰ or more, nearly all too low, as were all 7 at attractive centres.", "barriers": "Missed. The cross-sections' own had a value for only 11, which missed by 0.02 eV on average, or as much as their size. Of the 16 classical barriers on the curves, 8 were under 0.1 eV, and the rest were 0.12 to 2.3 eV. So a high barrier or a small cross-section here doesn't show that the real capture is slow."}, "known_error": "A random sample, of 69 levels of 25 defects, was repeated in HSE06 in a cell about twice as large, at one k-point. In gaps over 2 eV the levels moved by 0.3% of the gap on average, the relaxation energies by 1.5% of their mean and the barriers by 5% of theirs. In narrower gaps those were 1.3%, 7% and 27%, the last mostly in a few cases. Cross-sections typically moved under twofold, but at worst by over 10⁵ (in Ge). By the later, fuller set of those repeats, about one in nine distances between the minima, and one in seven Huang–Rhys factors, moved by 10% or more. Searching 26 crossings in all coordinates changed their barriers by about 20% of their mean, and lowered 5 by over 0.1 eV. In a small cell, VASP's HSE06 repeated 172 sums of the two relaxation energies to 0.3% of their mean in the wider gaps, and to 0.5% in the narrower. In one more it ended in another electronic state, and was 55% higher. A barrier that rests on an extended curve is rough. Searching 61 defects again, with three times the random moves, found a lower state at 7 of their 183 stable charges (4%).", "definitions": "Q is the mass-weighted distance along the straight line from the higher charge's minimum (x = 0) to the lower's (x = 1). A charge's relaxation energy is its energy at the other's structure above its own minimum. Its phonon energy is from the cell's curvature along Q about that minimum, and its Huang–Rhys factor counts the phonons in its relaxation. A barrier on the curves is the least classical energy at which the two states meet, with the carrier at its band's edge. Tunnelling or a crossing off the line can make a real activation energy far lower, and a repulsive centre's field adds to it. Marcus's is (released − λ)²/4λ, for the mean relaxation energy λ, where the two are within twofold. A capture is inverted if it releases more than the final charge's relaxation energy. Light's energies are vertical ones, between the level and that band's edge. They're given where they lie in the gap and both charges keep the carrier on the defect, and don't show that it glows. A width is at half height, for a Gaussian. It takes one vibration along the line for all those in the cell, and so is narrower than they would give wherever soft and stiff ones both take part. A cross-section is for direct capture by many phonons alone, into one final structure, and is the coefficient over √(3kT/m), with the density-of-states mass. It leaves out capture through excited or hydrogen-like states, other vibrations, Auger capture and light, so a real one can be far larger. The carrier is taken to be in its band, though many oxides trap holes by themselves. A host's atom between the sites, with an empty site beside it, has sometimes just swung aside by about 1 Å, with its bonds whole. A small v is a vacancy.", "notes_with_values_in_HSE06_unless_they_name_another_method": ["In this host HSE06 traps a hole with no defect, about 0.11 eV from its band's edge. So a defect binds one only by as much as its level is deeper than that.", "Some of these results are doubtful; see the notes after them."], "band_gap_eV": {"HSE06": 5.72, "DD-r²SCAN": 6.58, "HISS": 6.58, "r²SCAN": 4.59}, "level_above_valence_band_eV": {"HSE06": 2.25, "DD-r²SCAN": 2.74, "HISS": 2.86, "r²SCAN": 1.49}, "distance_between_the_minima_u½Å": {"HSE06": 2.64, "DD-r²SCAN": 2.65, "HISS": 2.68, "r²SCAN": 2.78}, "longest_move_of_an_atom_Å": {"HSE06": 0.13, "DD-r²SCAN": 0.14, "HISS": 0.12, "r²SCAN": 0.22}, "part_of_each_relaxation_energy_from_ions_beyond_the_cell_eV": 0.28, "states": [{"charge": 1, "net_spin_μB": 1, "structure_in_HSE06": "One Y lies on a 7-fold site of Hf, with 6 O at 2.13 to 2.29 Å and 1 N at 2.43 Å. One N lies 0.67 Å from a 3-fold site of O, with 1 O at 1.36 Å, 2 Hf at 2.22 to 2.25 Å and 1 Y at 2.43 Å. One O lies between the sites, with 1 N at 1.36 Å, 1 Hf at 2.19 Å, 1 Y at 2.27 Å and 3 O at 2.60 to 2.81 Å. A 3-fold site of O is empty, 2.22 Å from the Y, 2.35 Å from the N and 1.07 Å from the O.", "relaxation_energy_eV": {"HSE06": 1.3, "DD-r²SCAN": 1.34, "HISS": 1.4, "r²SCAN": 1.17}, "phonon_energy_meV": {"HSE06": 36, "DD-r²SCAN": 36, "HISS": 37, "r²SCAN": 32}, "Huang_Rhys_factor": {"HSE06": 32.0, "DD-r²SCAN": 33.0, "HISS": 34.0, "r²SCAN": 31.0}}, {"charge": 0, "net_spin_μB": 0, "structure_in_HSE06": "One Y lies on a 7-fold site of Hf, with 6 O at 2.17 to 2.31 Å and 1 N at 2.29 Å. One N lies 0.55 Å from a 3-fold site of O, with 1 O at 1.49 Å, 2 Hf at 2.11 to 2.13 Å and 1 Y at 2.29 Å. Those two atoms are 2.29 Å apart. Of the host's other atoms, these have drawn together: Hf–O from 3.74 to 2.84 Å. Of the host's other atoms, these have drawn apart: Hf–O from 2.14 to 3.18 Å.", "relaxation_energy_eV": {"HSE06": 1.3, "DD-r²SCAN": 1.34, "HISS": 1.39, "r²SCAN": 1.21}, "phonon_energy_meV": {"HSE06": 35, "DD-r²SCAN": 36, "HISS": 36, "r²SCAN": 32}, "Huang_Rhys_factor": {"HSE06": 32.0, "DD-r²SCAN": 33.0, "HISS": 34.0, "r²SCAN": 33.0}}], "electron_capture": {"reaction": "N_O–Y_Hf(+1) + e⁻ → N_O–Y_Hf(0)", "centre": "attractive", "energy_released_eV": {"HSE06": 3.47, "DD-r²SCAN": 3.84, "HISS": 3.72, "r²SCAN": 3.1}, "Marcus's_barrier_eV": {"HSE06": 0.91, "DD-r²SCAN": 1.17, "HISS": 0.97, "r²SCAN": 0.77}, "emitted_light_eV": {"HSE06": 2.17, "DD-r²SCAN": 2.51, "HISS": 2.33, "r²SCAN": 1.89}, "its_width_at_0_K_eV": {"HSE06": 0.56, "DD-r²SCAN": 0.57, "HISS": 0.59, "r²SCAN": 0.54}, "absorbed_light_that_frees_the_carrier_eV": {"HSE06": 4.77, "DD-r²SCAN": 5.19, "HISS": 5.12, "r²SCAN": 4.27}, "doubts_on_the_cross_section": "With the coupling at N_O–Y_Hf(+1) instead, HSE06 gives under 1e-24 cm². An attractive centre often captures much faster through its hydrogen-like states.", "direct_multiphonon_cross_section_at_300_K_cm²": {"HSE06": 7.2e-23, "DD-r²SCAN": "under 1e-24", "HISS": 1.4e-23, "r²SCAN": 3e-21}, "in_HSE06": {"coupling_eV_per_u½Å": 0.032, "coupling_taken_at": "N_O–Y_Hf(0)", "Sommerfeld_factor_at_300_K": 10.0, "coefficient_at_300_K_cm³_per_s": 6.7e-16, "cross_section_cm²": {"150 K": 5e-24, "450 K": 1.5e-21}, "its_activation_energy_near_300_K_eV": 0.16}}, "hole_capture": {"reaction": "N_O–Y_Hf(0) + h⁺ → N_O–Y_Hf(+1)", "centre": "neutral", "energy_released_eV": {"HSE06": 2.25, "DD-r²SCAN": 2.74, "HISS": 2.86, "r²SCAN": 1.49}, "barrier_rests_on_an_extended_curve_in": "DD-r²SCAN and r²SCAN", "barrier_on_the_curves_eV": {"r²SCAN": 0.02}, "Marcus's_barrier_eV": {"HSE06": 0.17, "DD-r²SCAN": 0.37, "HISS": 0.38, "r²SCAN": 0.02}, "emitted_light_eV": {"HSE06": 0.95, "DD-r²SCAN": 1.39, "HISS": 1.46, "r²SCAN": 0.32}, "its_width_at_0_K_eV": {"HSE06": 0.56, "DD-r²SCAN": 0.57, "HISS": 0.59}, "absorbed_light_that_frees_the_carrier_eV": {"HSE06": 3.55, "DD-r²SCAN": 4.07, "HISS": 4.25, "r²SCAN": 2.7}, "direct_multiphonon_cross_section_at_300_K_cm²": {"HSE06": 5.8e-17, "DD-r²SCAN": 5.7e-19, "HISS": 4.5e-19, "r²SCAN": 4.5e-15}, "its_range_among_the_hybrids_in_decades": 2.1, "in_HSE06": {"coupling_eV_per_u½Å": 0.017, "coupling_taken_at": "N_O–Y_Hf(+1)", "Sommerfeld_factor_at_300_K": 1.0, "coefficient_at_300_K_cm³_per_s": 3.9e-10, "cross_section_cm²": {"150 K": 2.8e-17, "450 K": 1.2e-16}, "its_activation_energy_near_300_K_eV": 0.04}}, "agreement_between_methods": {"the_level_lies": {"in the gap's lower half": "HSE06, DD-r²SCAN, HISS and r²SCAN"}, "the_lower_barrier_on_the_curves_is": {"the hole's": "HSE06, DD-r²SCAN, HISS and r²SCAN"}, "the_electron's_capture_is": {"inverted": "HSE06, DD-r²SCAN, HISS and r²SCAN"}, "the_hole's_capture_is": {"inverted": "HSE06, DD-r²SCAN, HISS and r²SCAN"}, "range_of_λ_among_the_hybrids_as_percent_of_its_mean": 7}, "atoms_in_HSE06": {"orbital_that_takes_the_carrier": "By Löwdin's projections at x = 0.5 and one k-point, which can make like atoms differ, it has 56% on N1 (mostly p), 12% on O1 (mostly p) and 8% on Y1 (mostly d), and 1% on the half of the atoms that is furthest from the defect.", "bonds_and_near_distances_that_change_most_Å_from_+1_to_0": ["Y1–N1 2.428 → 2.289", "N1–O1 1.361 → 1.487", "Hf3–N1 2.248 → 2.131", "Hf2–N1 2.222 → 2.108", "O9–Hf2 2.154 → 2.263", "Y1–O1 2.272 → 2.183"], "columns": "atom | place at x = 0, in Å from the defect's middle | move to x = 1, in Å | moments at x = 0 and 1, in μB | Bader charges likewise", "nearest_atoms": ["Y1 | -0.93 -1.22 -0.35 | 0.03 0.05 0.03 | 0.06 0.00 | 2.24 2.21", "N1 | 0.27 0.10 1.30 | -0.07 -0.11 0.02 | 0.59 0.00 | -0.57 -0.99", "O1 | 0.34 0.63 0.05 | -0.01 -0.01 -0.07 | 0.18 0.00 | -0.88 -0.99", "O2 | -1.60 -2.61 -1.82 | 0.01 0.00 0.01 | 0.00 0.00 | -1.41 -1.41", "O3 | 0.99 -2.11 0.02 | 0.01 -0.04 -0.04 | 0.02 0.00 | -1.37 -1.37", "Hf1 | 2.16 1.61 -0.65 | -0.06 -0.02 0.03 | 0.01 0.00 | 2.76 2.77", "O4 | -2.01 -2.64 0.94 | -0.01 0.00 0.01 | 0.00 0.00 | -1.41 -1.41", "Hf2 | -1.36 1.21 2.32 | 0.09 -0.04 -0.06 | 0.01 0.00 | 2.75 2.73", "Hf3 | 1.76 -1.50 1.85 | -0.08 0.04 -0.03 | 0.02 0.00 | 2.72 2.72", "Hf4 | -0.49 1.22 -3.04 | 0.00 -0.01 0.01 | 0.00 0.00 | 2.74 2.74", "O7 | 1.26 2.12 -2.49 | -0.01 0.00 0.00 | 0.00 0.00 | -1.38 -1.38", "O8 | 0.39 2.29 2.62 | -0.01 0.08 0.04 | 0.04 0.00 | -1.34 -1.35", "O9 | -2.37 2.69 3.52 | 0.00 0.01 0.00 | 0.00 0.00 | -1.41 -1.41"]}, "curves_in_HSE06": {"columns": "x | Q in u½Å | the cell's energy in eV above its own minimum, of N_O–Y_Hf(+1) | of N_O–Y_Hf(0). Brackets mark a point that the curve leaves out, as one charge's electrons are changing their state there or before it, and a dash one that wasn't obtained.", "points": ["-1.51 | -4.00 | 2.606 | 6.185", "-1.12 | -2.96 | 1.407 | 4.467", "-0.74 | -1.96 | 0.606 | 3.041", "-0.37 | -0.97 | 0.145 | 1.880", "0.00 | 0.00 | 0.000 | 1.013", "0.25 | 0.66 | 0.066 | 0.571", "0.50 | 1.32 | 0.260 | 0.254", "0.75 | 1.98 | 0.578 | 0.064", "1.00 | 2.64 | 1.013 | 0.000", "1.37 | 3.62 | 1.848 | 0.141", "1.76 | 4.66 | (2.844) | 0.602", "2.16 | 5.71 | – | 1.402", "2.58 | 6.81 | – | 2.600"]}, "host_crystal": {"primitive_cell_Å": ["5.1136 0.0000 -0.0068", "0.0000 5.1816 0.0000", "-0.8647 0.0000 5.2237"], "supercell_matrix": [[-1, 2, -1], [1, 2, 1], [2, -1, -1]], "nearest_image_Å": 12.4, "means_over_directions_in_r²SCAN": {"optical_permittivity": 4.55, "static_permittivity": 17.6, "mean_longitudinal_optical_phonon_meV": 83}, "masses_of_one_band_and_valley_in_HSE06": {"electron": {"density_of_states": 1.6, "harmonic_mean": 1.3}, "hole": {"density_of_states": 3.1, "harmonic_mean": 2.7}}}, "notes_on_the_results": {"notes_with_values_in_HSE06_unless_they_name_another_method": ["This N_O–Y_Hf(0) lies 0.17 eV above the lowest that was found at that charge, which lies on site 1 of O's 2 kinds (4 Hf at a mean 2.20 Å in the crystal). The level between the two charges' lowest states, which needs a change of site, is at 2.08 eV from the valence band's edge.", "N_O–Y_Hf(0) is never the lowest charge (a negative U), by at least 0.02 eV: +1 and -2 are equal at 2.06 eV from the valence band's edge, though their lowest states and its own aren't all on one kind of site."]}, "run_times": ["HSE06 relaxation and search for lower electronic states in our DFT code, 4 runs (144 atoms): 31 to 37 s each on one H100.", "HSE06 in our DFT code: both charges' relaxations, the points of both curves, and the searches for lower electronic states (144 atoms): 272 s on one H100.", "HSE06 relaxation of the perfect supercell, and band edges in the primitive cell, in our DFT code (144 atoms): 19 s on one H200.", "HSE06 electron–phonon couplings with the band edges in our DFT code (144 atoms): 199 s on one H100.", "DD-r²SCAN in our DFT code: both charges' relaxations, the points of both curves, and the searches for lower electronic states (144 atoms): 307 s on one H100.", "DD-r²SCAN relaxation of the perfect supercell, and band edges in the primitive cell, in our DFT code (144 atoms): 17 s on one H200.", "HISS in our DFT code: both charges' relaxations, the points of both curves, and the searches for lower electronic states (144 atoms): 347 s on one H100.", "HISS relaxation of the perfect supercell, and band edges in the primitive cell, in our DFT code (144 atoms): 49 s on one H200.", "r²SCAN in our DFT code: both charges' relaxations, the points of both curves, and the searches for lower electronic states (144 atoms): 1,226 s on 32 vCPUs (AMD EPYC 9755).", "r²SCAN relaxation of the perfect supercell, and band edges in the primitive cell, in our DFT code (144 atoms): 20 s on 32 vCPUs (AMD EPYC)."]}